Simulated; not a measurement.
{"formula": "YS", "space_group": "Fm-3m", "property": "sound speeds, the Debye temperature, and rough estimates of the thermal conductivity", "method": {"name": "Christoffel's equation for sound, starting from the crystal as relaxed in PBE", "program": "dft", "run_in": "PBE", "by_quantity": ["Debye temperature, longitudinal speed of sound, transverse speed of sound: PBE, from the elastic constants"], "in_general": "The elastic constants, from strained cells in the ground state's own method, give the speeds and the Debye temperature. Cahill's model gives the conductivity of a glass, and Slack's formula a rough one for the crystal, with no scattering calculated and the anharmonicity guessed from Poisson's ratio. In our test on 51 measured crystals, with r²SCAN's elastic constants, Slack's was typically off by a factor of 2.6, either way. The ground state's own program gives the stresses. Our own scripts fit the elastic constants to them, and apply the published formulas."}, "values": {"longitudinal_sound_speed_of_a_polycrystal_in_km/s": 5.66, "shear_sound_speed_of_a_polycrystal_in_km/s": 3.02, "Debye_mean_of_the_sound_speeds_in_km/s": 3.17, "highest_sound_speed_in_any_direction_in_km/s": 6.94, "lowest_sound_speed_in_any_direction_in_km/s": 2.18, "acoustic_impedance_of_a_polycrystal_in_MRayl": 26.9, "Debye_temperature_from_the_elastic_constants_in_K": 342, "least_lattice_thermal_conductivity_at_300_K_by_Cahill's_model_in_W/(m_K)": 0.77, "lattice_thermal_conductivity_at_300_K_by_Slack's_formula_in_W/(m_K)": null}, "structure": {"cell": {"a": 5.529}, "sites": [["Y", "4a", 0, 0, 0], ["S", "4b", 0.5, 0.5, 0.5]], "relaxed_in": "PBE", "starting_structure": "a measured one from the Crystallography Open Database"}, "notes_on_the_results": {"notes": ["Sound, from the elastic constants by the DFT code's PBE: in a polycrystal 5.66 km/s lengthwise and 3.02 in shear, from a bulk modulus of 94.6 GPa, a shear modulus of 43.4 GPa and a density of 4.75 g/cm³. Its acoustic impedance is 26.9 MRayl.", "The three waves' speeds in km/s are 6.94, 2.18 and 2.18 along a. Over all directions they range from 2.18 to 6.94.", "Debye temperature: 342 K, from a mean speed of 3.17 km/s, which is over the single crystal's directions and weights the slowest waves most.", "Cahill's model gives 0.77 W/(m K) at 300 K for the conductivity that its lattice would have as a glass, which is roughly the least that it could have.", "In PBE it is a metal, whose electrons carry and scatter heat, so Slack's estimate is left out."]}, "run_times": {"this_calculation": ["PBE relaxation in a fixed cell for the elastic constants, 2 runs (2 atoms, 21×21×21 k-mesh, 1 step): 3 to 4 s each on 16 vCPUs (Intel Xeon)."]}}